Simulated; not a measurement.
{"formula": "HfPd8Al2", "space_group": "Immm", "property": "Bader charges", "method": {"name": "r²SCAN, with Bader's analysis of the density", "program": "our DFT code", "known_error": "In our tests on over 100 crystals, our DFT code's and VASP's mean charges of an element differed by 0.01 e in the median, and by about 0.3 e at most, in perchlorates, where our DFT code's match a calculation with all the electrons."}, "notes": ["Sites are numbered by element in the order of the structure's list, and are given only where an element's atoms differ by 0.05 e or more.", "A Bader charge is not an oxidation state: in a salt it's usually smaller, and in an alloy it also counts how the atoms share the space.", "Our own script averages the atoms' charges, and gives any maximum of the density on a bond between two like atoms of a non-metal or metalloid to those atoms.", "Electrons between the atoms, as in an electride, count as an atom's unless the density has a maximum there.", "The values leave out spin–orbit coupling."], "values": {"mean_charges_e": {"Hf": 1.84, "Pd": -0.7, "Al": 1.87}, "charges_of_unlike_sites_e": {"Pd1": -0.59, "Pd2": -0.48, "Pd3": -0.87}, "mean_basin_volumes_Å3": {"Hf": 12.2, "Pd": 18.1, "Al": 6.3}}, "structure": {"cell": {"a": 4.017, "b": 6.881, "c": 12.265}, "sites": [["Hf", "2a", 0, 0, 0], ["Pd", "4h", 0, 0.1994, 0.5], ["Pd", "4j", 0.5, 0, 0.1487], ["Pd", "8l", 0, 0.2803, 0.1647], ["Al", "4i", 0, 0, 0.3132]], "relaxed_in": "r²SCAN", "starting_structure": "a calculated one from the Alexandria database"}, "ground_state": {"method": "r²SCAN", "program": "our DFT code", "energy_above_hull_meV_per_atom": 55, "magnetic_order": "none"}, "run_times": {"this_property": ["Our DFT code, r²SCAN single point with Bader charges (11 atoms, 480 k-points): 1.7 min on 4 vCPUs (Intel Xeon)."]}}